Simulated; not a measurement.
{"formula": "LiZnPO4", "space_group": "R3", "property": "Bader charges", "method": {"name": "r²SCAN, with Bader's analysis of the density", "program": "our DFT code", "known_error": "In our tests on over 100 crystals, our DFT code's and VASP's mean charges of an element differed by 0.01 e in the median, and by about 0.3 e at most, in perchlorates, where our DFT code's match a calculation with all the electrons."}, "notes": ["A Bader charge is not an oxidation state: in a salt it's usually smaller, and in an alloy it also counts how the atoms share the space.", "Our own script averages the atoms' charges, and gives any maximum of the density on a bond between two like atoms of a non-metal or metalloid to those atoms.", "The remaining notes are on the crystal's structure and ground state.", "The gap in r²SCAN is typically 20 to 30% too narrow, by our tests."], "structure": {"cell": {"a": 13.653, "c": 9.088}, "sites": [["Li", "9b", 0.0131, 0.2062, 0], ["Li", "9b", 0.1412, 0.6874, 0.1639], ["Zn", "9b", 0.0194, 0.2131, 0.3324], ["Zn", "9b", 0.1393, 0.6814, 0.4968], ["P", "9b", 0.0124, 0.2103, 0.6667], ["P", "9b", 0.1365, 0.6799, 0.8316], ["O", "9b", 0.006, 0.3197, 0.6659], ["O", "9b", 0.0186, 0.6688, 0.834], ["O", "9b", 0.0716, 0.2035, 0.8069], ["O", "9b", 0.0765, 0.2061, 0.5285], ["O", "9b", 0.1066, 0.214, 0.1644], ["O", "9b", 0.2012, 0.741, 0.6908], ["O", "9b", 0.2043, 0.7445, 0.9692], ["O", "9b", 0.2183, 0.1097, 0.6646]], "relaxed_in": "r²SCAN", "starting_structure": "a measured one from the Crystallography Open Database"}, "values": {"mean_charges_e": {"Li": 0.9, "Zn": 1.4, "P": 3.88, "O": -1.55}, "mean_basin_volumes_Å3": {"Li": 3.0, "Zn": 10.7, "P": 2.8, "O": 15.8}}, "ground_state": {"method": "r²SCAN", "program": "our DFT code", "energy_above_hull_meV_per_atom": 0, "magnetic_order": "none"}, "notes_on_the_results": {"notes": ["The basins leave out 2% of the cell, where the density is under 0.001 electrons per bohr³."]}, "run_times": {"this_property": ["Our DFT code, r²SCAN single point with Bader charges (42 atoms, 100 k-points): 26 s on 16 vCPUs (AMD EPYC)."]}}